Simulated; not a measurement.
{"film": "TiAl", "face": "γ-TiAl(110)", "precursor": "TiBr4", "co_reactants": ["Al(C2H5)3"], "about": "A calculated cycle of thermal atomic layer deposition (ALD), in growth on one face of the film itself, so it says nothing of nucleation on another material. Its values are calculated, and use a measurement only where they say so. The precursor and the process may never have been tried, and volatility wasn't calculated. * marks an adsorbed species, (g) a gas and (s) a solid. Formulas show which atoms are joined, and no multiple bonds.", "caveat": "In rev-vdW-DF2's tests of this slab with Cl, CO and an adatom, a finer k-mesh than the energies' moved an energy of adsorption by up to 0.02 eV (1.3%), a wider cell (where the site was the same) by 0.02 eV (1.4%), and more held layers by 0.09 eV (6.0%), where the percentages are of those energies' mean size. The film is taken to be this form of the crystal, though it may grow in another, or be amorphous. The clean slab has no moment in rev-vdW-DF2, but r²SCAN+rVV10 has a magnetic state that is 5 meV an atom lower, which isn't used.", "series": ["Thermal ALD on γ-TiAl(110) with Al(C2H5)3, in which the metal's precursor changes", "Thermal ALD on γ-TiAl(110) from TiBr4, in which the co-reactant changes", "Thermal ALD from TiBr4 and Al(C2H5)3, in which the film or its face changes"], "conditions": "TiBr4 at 10 Pa for 2 s, then Al(C2H5)3 at 100 Pa for 10 s, each followed by 5 s in vacuum. Single Al(C2H5)3 units are in equilibrium with larger molecules, which are taken to land as such units with no barrier.", "method": {"slab": "The slab was cut from the crystal at rev-vdW-DF2's lattice (a = 2.808, c = 4.064 Å), and is 8.4 Å thick, with its lowest 57% of atoms held and Al outermost. Its indices are those of the usual four-atom cell, whose a is √2 times that one. In rev-vdW-DF2 it had the lowest surface energy, by only 1 to 3%, of 8 endings of 5 low-index faces that aren't polar, each in its smallest cell, at chemical potentials midway between those of the film's equilibria with its two neighbouring solids.", "dft": "Plane-wave PAW DFT in our DFT code. Each adsorbed fragment and each step was calculated alone on a slab about 11 to 14 Å wide. Learned potentials proposed poses and paths, and rev-vdW-DF2 gave the structures and the adsorbates' harmonic vibrations. r²SCAN+rVV10, optB88-vdW and RPBE are single points on those. optB88-vdW is close kin to rev-vdW-DF2, so their agreement shows little. RPBE has no dispersion, and can leave a molecule unbound on those structures, which acts as a false barrier to its landing, so its kinetics means little for bulky precursors. r²SCAN+rVV10 would make this slab a magnet, so for states with a moment it ran without spin, and rev-vdW-DF2's change with spin was added. ", "network": "The steps were listed by rule: the loss of each ligand, the scissions of small fragments, chosen transfers of H and of ligands, and the ways to volatile products. A step outside that list may be faster. A metal complex or silane that any of our cycles doses is taken only in the pose in which it lands, even where a step makes it on the face. Some have a form that is lower by 0.2 to about 2 eV, so such a step can be far too slow. No step here joins C* to C2*, which can matter. The co-reactant by itself runs on all this cycle's steps, which depend on the precursor's ligands, so its own deposit, and whether growth counts as self-limited, can differ greatly between cycles on one face.", "rates": "Harmonic transition-state theory, on the adsorbates' own modes less a saddle's lowest, with those under 50 cm⁻¹ raised to that, and ideal gases with their full entropy. There's no tunnelling, and equivalent paths count once. Diffusion and a molecule's landing in its adsorbed state are assumed to have no barrier. An atom joins or leaves a solid, with no barrier, as a bare adatom. On a flat face a lone one usually lies well above the solid, so the last ligand may leave more easily at a real step or island. A metal atom can also do so with one of the face's O, as at a kink, and in a further run with one halogen. Either can give etching, which may or may not be real. Where DFT's layers of a compound film's own elements, or of Al or Zn, gather into islands, atoms also pass straight between those and the solids, which can speed etching as well as growth, though a step's values are a lone adatom's. Other atoms first have to leave theirs.", "simulation": "Our own mean-field rate equations, with 15 sites a nm² and nothing fitted to measurements, ran from the clean face for up to 100 cycles. Residues can go on building up for thousands, so even a growth that isn't marked as still changing may later fall, or stop. By-products never return, one with a metal, Si or B but no C or H leaves no faster than its vapour pressure in that functional allows (where it isn't also a reactant, and the calculated solids and 100 Pa of O2 can make it up; RPBE's is often many powers of ten above the others', and can give false etching), and the face keeps its structure. In a cycle, residues stay on top and block the face, and a solid that their chemical potentials favour is only noted. The precursor was also run by itself, on the steps that all its cycles on this face share, and once more with its metal's carbides, nitrides, oxides and phosphides free to grow and one atomic layer of the film within reach. Any carbon of its own can also become graphite, with no barrier, in a third such run, and in no other. In those three its own O, and its N except on a nitride, are crowded as its other fragments are. No other solid has a surface of its own, so the model can miss the growth of an oxide that ends a real window. The cycles ended sooner only where they repeated exactly, or were very slow to integrate. Any others are marked as still changing if their deposit varied by over 5% plus 0.005 atoms a nm² in the last 30, unless they swing. A swing's mean can depend on the time steps. The metal and each calculated compound of the film's two elements can grow, with no barrier to nucleation or to mixing, though a bare metal atom reaches a compound only through its pure solid, and one atomic layer of the earlier film can react in each cycle, or in the whole of a reactant's run by itself. Many windows rest on that depth. Bare foreign adatoms that are under 1e-20 a site name no solid, unless the face also holds islands of them, or bare carbon chains.", "crowding": "A fragment's binding weakens as in DFT's layers of it, or of one with the same two or more atoms other than H, and steeply beyond the densest, which a small cell can make too sharp for a large ligand. Any other, and NH3, is raised by the layer's spreading pressure times its van der Waals footprint, and if it's volatile by at most its binding. Any attraction in DFT's layers is left out, unless single atoms gather into islands. A gas with a calculated vapour pressure counts as volatile above 1e-4 Pa, a sharp switch that can itself start or stop the growth. Only this cycle's own layers lend their curves, so another cycle on this face may crowd the same fragment differently. A molecule that may lie on top of the layer takes almost no room, so one that evaporates slowly can pile up past a layer. A metal complex's saddle is raised as its reactants are, and any other by the mean of its two sides. There are no hydrogen bonds between unlike species, so NH3 and H2O are hindered too much. In 5678 of our rev-vdW-DF2 calculations of a fragment or a saddle in a layer of another, made after this rule was chosen, the mean rise was 0.52 eV, and 0.80 eV by this rule, whose mean error was 0.50 eV (77% of the rises' mean size). 40% of those layers were of O, CO, Cl or F, and 75% on pure metals. A full layer can jam, since a step's products need their whole size in it, which can give a false lack of growth. Growth can be very sensitive to those sizes: making one residue 7% smaller cut one cycle's a hundredfold, and giving fragments that differ only in H their own sizes, in place of one, moved some onsets by over 200 K, in several functionals alike. The model also assumes that H crowds only H, that bare metal atoms crowd only each other, that a co-reactant's own O, N, halogen, Si, B, Al or Zn species crowd only each other (but for O beside a halide or oxide precursor), and that all the rest crowd each other. In DFT's layers those groups do crowd each other. The assumption stands in for a real layer's defects and for reactions on top of it, so the groups' amounts can add up to more than a real face holds. One further run has a single group."}, "checks_against_measurements": ["This model missed our pass mark against published processes (70% of each outcome right, and temperatures within 50 K, better than guessing their median and 75% in order). So did an earlier version, whose cases guided its changes. It ran at its own doses, on flat faces, and is fitted to no case, but wasn't built blind to any. Growth counted, self-limited or not, at any temperature that the paper tried, unless one foreign solid stayed favoured. The figures are rev-vdW-DF2's. Its new cases are too few for a pass. Of 6 processes that grew the metal, it grew it in 3, but all of those are just old cases with one more dose. In 6 that grew an oxide or a nitride, it grew no metal, but nothing else either. For 7 precursors, its temperatures of decomposition were a mean 219 K from the published ones (42% of the absolute temperature; +162 K with its sign), or 120 K (23%; +40 K) if their carbon can become graphite, against 85 K for guessing their median. Many of the published ones are only upper bounds, and one is disputed. On the old cases, which are no test of the changes, it grew the metal in 19 of the 24 that did (RPBE in 4, and rev-vdW-DF2 in 2 if every adsorbate crowds every other), and wrongly in 3 of the 11 that didn't. It was off by 78 K (16%; +58 K) in 18 lowest reported temperatures of growth, against 47 K for guessing, and by 267 K (50%; +255 K) in 8 of decomposition, or 126 K (24%; +37 K) with graphite, against 86 K. Temperatures outside 50 to 650 °C count as those ends, and without graphite 9 of the 15 precursors didn't decompose below 650 °C. Most of the processes that grew the metal burn the ligands of Ru, Rh or Ir, and none confirms the model's growth from a chloride, or of a silicide or an aluminide.", "Against the tabulated enthalpies of 26 whole reactions of 12 precursors (halides, carbonyls and RuO₄), for each molecule of precursor, the mean absolute error was 1.57 eV (47% of the mean size) in rev-vdW-DF2, 1.59 (47%) in r²SCAN+rVV10, 1.94 (57%) in optB88-vdW and 1.76 (52%) in RPBE. Every one was too far uphill in every method, so the methods' spread doesn't show this error. VASP repeated three of them in all but RPBE, and was a further 0.05 to 0.36 eV uphill (2% to 13% of the error). In rev-vdW-DF2, 93 differences between them of over 0.3 eV (5.1 on average) were 15% off, and 95% had the right sign. So rev-vdW-DF2 missed our pass mark (0.5 eV and 15%). For 3 that burn two precursors' ligands, the mean absolute error was 5.53 eV (8.9% of the mean size) in rev-vdW-DF2, 4.46 (7.1%) in r²SCAN+rVV10, 5.67 (9.1%) in optB88-vdW and 4.88 (7.8%) in RPBE. So rev-vdW-DF2 missed our pass mark (the same).", "Against 15 barriers of small molecules on Ru, Rh, Ir and NiAl, derived from measurements (three are those of functionals that match molecular beams, one of them RPBE), the mean absolute error was 0.41 eV (46% of the mean size) in rev-vdW-DF2, 0.50 (55%) in r²SCAN+rVV10, 0.35 (39%) in optB88-vdW and 0.16 (18%) in RPBE. On average rev-vdW-DF2 put the 7 from the gas 0.56 eV (77%) too low, the 5 splittings on the surface 0.29 eV (31%) too low and the 3 recombinations 0.28 eV (22%) too high. In rev-vdW-DF2, 29 differences between them of over 0.2 eV (0.87 on average) were 58% off, and 86% had the right sign. So rev-vdW-DF2 missed our pass mark (0.2 eV and 25%, with differences under 50% off and 85% right in sign). RPBE met it. Trends between faces are barely tested. No measured case had a halogen, a precursor or a large ligand, or was on Mo or a silicide.", "Against 9 binding energies of H, O and small molecules on Ru, Rh and Ir, derived from measurements, the mean absolute error was 0.33 eV (29% of the mean size) in rev-vdW-DF2, 0.49 (43%) in r²SCAN+rVV10, 0.33 (29%) in optB88-vdW and 0.29 (25%) in RPBE. In rev-vdW-DF2, all of them were too strong. RPBE's error is mostly that of NH₃ and two alkanes, which it binds too weakly or not at all. In rev-vdW-DF2, 7 differences between them of over 0.2 eV (0.61 on average) were 25% off, and 100% had the right sign. So rev-vdW-DF2 missed our pass mark (0.2 eV and 25%, with differences under 50% off and 85% right in sign). Trends between faces are barely tested. No measured case had a halogen, a precursor or a large ligand, or was on Mo or a compound."], "this_network": {"fragments": 39, "steps": {"with a saddle": 54, "with no saddle on their lowest proposed path": 1, "with an estimated top": 4, "dropped, since a fragment of theirs falls apart by itself": 2}, "layers": 10}, "how_steps_are_given": "Each functional's list is the reaction energy and the barrier (electronic, in eV), and log10 of the rate constant per second at 200, 300 and 400 °C. All are for the bare face, and count from reactants that lie apart, so crowding changes them. A rate is the constant times each reactant's coverage, and a landing's is for one site at its dose's pressure. The bonds and the prefactor are rev-vdW-DF2's, and the prefactor goes with the electronic barrier at 300 °C. The lists of fastest steps rank only scissions, chosen transfers and desorption, and not additions or most other reverse steps, which may be faster.", "cycle": {"simulation": "rev-vdW-DF2's at 400 °C", "outcome": "no growth of TiAl, with solid C favoured", "route": "A closed route for one unit of film, which doesn't run at any useful rate. It's pieced together from the commonest steps in any of that simulation's cycles, with a preference for taking up a co-reactant and for ordinary by-products.", "net": {"reaction": "7/3 Al(C2H5)3(g) + TiBr4(g) → TiAl(s) + 4/3 AlBr3(g) + 7 C2H4(g) + 7/2 H2(g)", "electronic energy, and free energy at 200, 300 and 400 °C with each gas at 1 bar, in eV": {"rev-vdW-DF2": [6.27, 0.07, -1.01, -2.08], "r²SCAN+rVV10": [7.01, 0.82, -0.27, -1.34], "optB88-vdW": [6.39, 0.2, -0.89, -1.96], "RPBE": [5.48, -0.72, -1.8, -2.87]}, "agreement": "The functionals agree on the sign at 300 °C, where they differ by up to 1.53 eV, or 154% of its mean size.", "by_other_methods": {"about": "Enthalpy at 298 K, partly from measurement. The gases and the solid's free atoms are in each method, in Gaussians, with rev-vdW-DF2's vibrations. The atoms condense by their elements' measured enthalpies of sublimation (CRC Handbook, 2000), and a compound forms from its elements in rev-vdW-DF2. It has no spin–orbit coupling, whose lowering of a heavy atom would put deposition further downhill. No rate or simulation uses it. Against the tabulated enthalpies of 12 reductions of gaseous halides and oxides by H₂, the mean absolute error was 0.46 eV (20% of the mean size) in ωB97M-V, 0.55 (23%) in ωB97M(2) and 0.35 (15%) in CCSD(T). So ωB97M-V missed our pass mark (0.5 eV and 15%). On the 26 reactions by which the slabs' methods were checked, the mean absolute error was 0.72 eV (21% of the mean size) in ωB97M-V, 0.85 (25%) in ωB97M(2) and 0.32 (9.4%) in CCSD(T). On the 3 that burn ligands, the mean absolute error was 1.68 eV (2.7% of the mean size) in ωB97M-V, 1.68 (2.7%) in ωB97M(2) and 0.32 (2.1%) in CCSD(T) (on the 1 that gave a value). No scored case had Rh or Ir.", "enthalpy_at_25_°C_eV": {"CCSD(T)": 4.68, "ωB97M-V": 4.55, "ωB97M(2)": 5.2}}}, "doses": [{"dose": "TiBr4", "sum": "2/3 Al3Ti(s) + TiBr4(g) + Al* → 5/3 TiAl(s) + 4/3 AlBr3(g)", "steps": [{"step": "TiBr4(g) → TiBr4*", "rev-vdW-DF2": [-2.39, 0.0, 3.6, 3.6, 3.5], "r²SCAN+rVV10": [-2.56, 0.0, 3.6, 3.6, 3.5], "optB88-vdW": [-2.42, 0.0, 3.6, 3.6, 3.5], "RPBE": [-1.18, 0.0, 3.6, 3.6, 3.5]}, {"step": "1/2 Al3Ti(s) → 1/2 TiAl(s) + Al*", "times": "4/3", "reaction_energy_eV": {"rev-vdW-DF2": 0.63, "r²SCAN+rVV10": 0.73, "optB88-vdW": 0.59, "RPBE": 0.68}}, {"step": "TiBr4* + Al* → TiBr3* + AlBr*", "rev-vdW-DF2": [-0.52, 0.08, 11.6, 11.8, 11.9], "r²SCAN+rVV10": [-0.61, 0.11, 11.4, 11.6, 11.7], "optB88-vdW": [-0.52, 0.1, 11.4, 11.6, 11.8], "RPBE": [-0.79, 0.14, 11.0, 11.2, 11.4], "bonds_at_the_saddle": "Ti–Br 2.78 Å, Br–Al 2.83 Å", "log10_prefactor": 12.5}, {"step": "TiBr3* → TiBr2* + Br*", "rev-vdW-DF2": [0.26, 0.35, 8.8, 9.4, 9.9], "r²SCAN+rVV10": [0.3, 0.4, 8.2, 9.0, 9.5], "optB88-vdW": [0.25, 0.32, 9.1, 9.7, 10.1], "RPBE": [0.16, 0.23, 10.1, 10.5, 10.8], "bonds_at_the_saddle": "Ti–Br 4.32 Å", "log10_prefactor": 12.5}, {"step": "TiBr2* → TiBr* + Br*", "rev-vdW-DF2": [0.72, 0.82, 3.6, 5.2, 6.3], "r²SCAN+rVV10": [0.85, 0.96, 2.2, 3.9, 5.2], "optB88-vdW": [0.72, 0.8, 3.9, 5.3, 6.4], "RPBE": [0.69, 0.77, 4.2, 5.6, 6.7], "bonds_at_the_saddle": "Ti–Br 4.21 Å", "log10_prefactor": 12.4}, {"step": "TiBr* → Ti* + Br*", "rev-vdW-DF2": [0.86, 0.9, 2.6, 4.3, 5.5], "r²SCAN+rVV10": [0.97, 1.01, 1.5, 3.3, 4.7], "optB88-vdW": [0.87, 0.88, 2.8, 4.5, 5.6], "RPBE": [0.9, 0.9, 3.0, 4.6, 5.7], "bonds_at_the_saddle": "Ti–Br 4.16 Å", "log10_prefactor": 12.2}, {"step": "Al* + Br* → AlBr*", "times": "1/3", "rev-vdW-DF2": [-0.79, 0.08, 11.3, 11.4, 11.5], "r²SCAN+rVV10": [-0.95, 0.09, 11.1, 11.3, 11.4], "optB88-vdW": [-0.79, 0.07, 11.3, 11.5, 11.6], "RPBE": [-0.89, 0.09, 11.2, 11.3, 11.5], "bonds_at_the_saddle": "Al–Br 3.62 Å", "log10_prefactor": 12.1}, {"step": "AlBr* + Br* → AlBr2*", "times": "4/3", "rev-vdW-DF2": [-0.22, 0.08, 11.4, 11.6, 11.7], "r²SCAN+rVV10": [-0.24, 0.09, 11.3, 11.5, 11.6], "optB88-vdW": [-0.21, 0.07, 11.5, 11.6, 11.7], "RPBE": [-0.18, 0.11, 11.1, 11.3, 11.4], "bonds_at_the_saddle": "Al–Br 3.27 Å", "log10_prefactor": 12.2}, {"step": "AlBr2* + Br* → AlBr3*", "times": "4/3", "rev-vdW-DF2": [-0.03, 0.05, 11.7, 11.8, 11.8], "r²SCAN+rVV10": [-0.06, 0.05, 11.7, 11.8, 11.8], "optB88-vdW": [-0.03, 0.04, 11.7, 11.8, 11.9], "RPBE": [0.03, 0.12, 10.9, 11.1, 11.3], "bonds_at_the_saddle": "Al–Br 3.06 Å", "log10_prefactor": 12.2}, {"step": "AlBr3* → AlBr3(g)", "times": "4/3", "rev-vdW-DF2": [2.12, 2.12, -5.0, -1.3, 1.3], "r²SCAN+rVV10": [2.23, 2.23, -6.2, -2.3, 0.5], "optB88-vdW": [2.1, 2.1, -4.8, -1.1, 1.4], "RPBE": [1.25, 1.25, 4.2, 6.3, 7.8], "log10_prefactor": 17.3}, {"step": "Ti* → Ti(s)", "reaction_energy_eV": {"rev-vdW-DF2": -0.58, "r²SCAN+rVV10": -0.61, "optB88-vdW": -0.57, "RPBE": -0.46}}, {"step": "3 Ti(s) + Al* → Ti3Al(s)", "times": "1/3", "reaction_energy_eV": {"rev-vdW-DF2": -1.37, "r²SCAN+rVV10": -1.55, "optB88-vdW": -1.34, "RPBE": -1.4}}, {"step": "1/2 Ti3Al(s) + Al* → 3/2 TiAl(s)", "times": "2/3", "reaction_energy_eV": {"rev-vdW-DF2": -0.91, "r²SCAN+rVV10": -1.05, "optB88-vdW": -0.88, "RPBE": -0.95}}]}, {"dose": "Al(C2H5)3", "sum": "2/3 TiAl(s) + 7/3 Al(C2H5)3(g) → 2/3 Al3Ti(s) + Al* + 7 C2H4(g) + 7/2 H2(g)", "steps": [{"step": "Al(C2H5)3(g) → Al(C2H5)3*", "times": "7/3", "rev-vdW-DF2": [-1.15, 0.0, 4.9, 4.8, 4.8], "r²SCAN+rVV10": [-1.34, 0.0, 4.9, 4.8, 4.8], "optB88-vdW": [-1.14, 0.0, 4.9, 4.8, 4.8], "RPBE": [0.12, 0.12, -3.0, -2.5, -2.2]}, {"step": "Al(C2H5)3* → Al(C2H5)* + 2 C2H5*, with no saddle by assumption", "times": "7/3", "note": "Many starts of Al(C2H5)3* fell apart as they relaxed on the learned potential PET-MAD, so the simulation lets it split and rejoin with no saddle, beside any path that has one. DFT didn't test that.", "reaction_energy_eV": {"rev-vdW-DF2": -0.31, "r²SCAN+rVV10": -0.2, "optB88-vdW": -0.34, "RPBE": -0.72}}, {"step": "Al(C2H5)* → Al* + C2H5*", "times": "7/3", "rev-vdW-DF2": [1.05, 1.17, 0.3, 2.4, 3.9], "r²SCAN+rVV10": [1.23, 1.34, -1.5, 0.9, 2.6], "optB88-vdW": [1.02, 1.17, 0.3, 2.4, 3.9], "RPBE": [1.11, 1.31, -1.2, 1.2, 2.9], "bonds_at_the_saddle": "Al–C 2.77 Å", "log10_prefactor": 12.7}, {"step": "C2H5* → C2H4* + H*", "times": "7", "rev-vdW-DF2": [0.22, 0.95, 3.5, 5.0, 6.1], "r²SCAN+rVV10": [0.14, 0.97, 3.3, 4.9, 6.0], "optB88-vdW": [0.35, 1.0, 2.9, 4.6, 5.7], "RPBE": [0.82, 1.17, 1.2, 3.1, 4.5], "bonds_at_the_saddle": "C–H 1.50 Å", "log10_prefactor": 13.4}, {"step": "C2H4* → C2H4(g)", "times": "7", "rev-vdW-DF2": [0.31, 0.31, 13.0, 13.1, 13.1], "r²SCAN+rVV10": [0.42, 0.42, 12.7, 13.1, 13.1], "optB88-vdW": [0.23, 0.23, 13.0, 13.1, 13.1], "RPBE": [-0.53, 0.0, 13.0, 13.1, 13.1], "log10_prefactor": 15.8}, {"step": "2 H* → H2*", "times": "7/2", "rev-vdW-DF2": [1.09, 1.64, -3.6, -0.4, 1.8], "r²SCAN+rVV10": [1.23, 1.78, -5.1, -1.7, 0.7], "optB88-vdW": [1.04, 1.61, -3.3, -0.1, 2.0], "RPBE": [0.81, 1.47, -1.8, 1.0, 3.1], "bonds_at_the_saddle": "H–H 0.78 Å", "log10_prefactor": 14.0}, {"step": "H2* → H2(g)", "times": "7/2", "rev-vdW-DF2": [0.05, 0.05, 11.7, 11.6, 11.5], "r²SCAN+rVV10": [0.04, 0.04, 11.8, 11.7, 11.6], "optB88-vdW": [0.06, 0.06, 11.6, 11.5, 11.5], "RPBE": [0.0, 0.0, 12.2, 12.0, 11.9], "log10_prefactor": 12.0}, {"step": "TiAl(s) + Al* → TiAl2(s)", "times": "2/3", "reaction_energy_eV": {"rev-vdW-DF2": -0.72, "r²SCAN+rVV10": -0.83, "optB88-vdW": -0.69, "RPBE": -0.77}}, {"step": "TiAl2(s) + Al* → Al3Ti(s)", "times": "2/3", "reaction_energy_eV": {"rev-vdW-DF2": -0.53, "r²SCAN+rVV10": -0.62, "optB88-vdW": -0.49, "RPBE": -0.59}}]}]}, "competing_reactions": {"fastest_steps_of_each_reactant_and_ligand": {"TiBr4*": [{"step": "TiBr4* + Al* → TiBr3* + AlBr*", "values": "as above"}, {"step": "TiBr4* → TiBr3* + Br*", "rev-vdW-DF2": [0.27, 0.38, 9.0, 9.7, 10.2], "r²SCAN+rVV10": [0.34, 0.44, 8.4, 9.2, 9.8], "optB88-vdW": [0.27, 0.37, 9.1, 9.8, 10.3], "RPBE": [0.1, 0.29, 9.9, 10.5, 10.9], "bonds_at_the_saddle": "Ti–Br 4.35 Å", "log10_prefactor": 13.0}, {"step": "TiBr4* + Al(C2H5)* + C2H5* → Al(C2H5)2Br* + TiBr3*", "note": "No minimum was found for Al(C2H5)2*, whose pieces stand for it.", "rev-vdW-DF2": [0.21, 0.26, 9.1, 9.5, 9.9], "r²SCAN+rVV10": [0.2, 0.24, 9.3, 9.7, 10.0], "optB88-vdW": [0.22, 0.27, 8.9, 9.4, 9.8], "RPBE": [0.28, 0.53, 6.2, 7.1, 7.8], "bonds_at_the_saddle": "Ti–Br 3.98 Å, Al–Br 3.17 Å", "log10_prefactor": 11.8}, {"step": "TiBr4* → TiBr4(g)", "rev-vdW-DF2": [2.39, 2.39, -7.3, -3.0, -0.1], "r²SCAN+rVV10": [2.56, 2.56, -9.1, -4.5, -1.3], "optB88-vdW": [2.42, 2.42, -7.6, -3.3, -0.3], "RPBE": [1.18, 1.18, 5.6, 7.6, 9.0], "log10_prefactor": 18.0}], "Al(C2H5)3*": [{"step": "Al(C2H5)3* → Al(C2H5)* + 2 C2H5*", "note": "No minimum was found for Al(C2H5)2*, whose pieces stand for it.", "rev-vdW-DF2": [-0.31, 0.02, 12.5, 12.6, 12.6], "r²SCAN+rVV10": [-0.2, 0.03, 12.5, 12.5, 12.6], "optB88-vdW": [-0.34, 0.03, 12.5, 12.5, 12.6], "RPBE": [-0.72, 0.01, 12.7, 12.7, 12.7], "bonds_at_the_saddle": "Al–C 2.30 Å", "log10_prefactor": 12.8}, {"step": "Al(C2H5)3* → Al(C2H5)3(g)", "rev-vdW-DF2": [1.15, 1.15, 7.3, 9.3, 10.7], "r²SCAN+rVV10": [1.34, 1.34, 5.3, 7.6, 9.2], "optB88-vdW": [1.14, 1.14, 7.4, 9.4, 10.7], "RPBE": [-0.12, 0.0, 13.0, 13.1, 13.1], "log10_prefactor": 19.4}, {"step": "Al(C2H5)3* + TiBr4* → Al(C2H5)3Br* + TiBr3*", "note": "Its top is the highest of several saddles.", "rev-vdW-DF2": [0.38, 0.64, 7.5, 8.7, 9.5], "r²SCAN+rVV10": [0.56, 0.85, 5.3, 6.8, 7.9], "optB88-vdW": [0.23, 0.48, 9.2, 10.1, 10.7], "RPBE": [-0.14, 0.38, 10.2, 10.9, 11.4], "bonds_at_the_saddle": "Ti–Br 3.40 Å, Al–Br 2.77 Å", "log10_prefactor": 14.3}], "C2H5*": [{"step": "C2H5* → CH3CH* + H*", "rev-vdW-DF2": [-0.56, 0.71, 6.6, 7.6, 8.3], "r²SCAN+rVV10": [-0.65, 0.69, 6.7, 7.7, 8.4], "optB88-vdW": [-0.44, 0.87, 4.9, 6.2, 7.1], "RPBE": [-0.04, 1.2, 1.4, 3.3, 4.6], "bonds_at_the_saddle": "C–H 1.50 Å", "log10_prefactor": 13.8}, {"step": "C2H5* → C2H4* + H*", "values": "as above"}, {"step": "C2H5* → CH2* + CH3*", "rev-vdW-DF2": [-0.17, 1.17, 0.8, 2.8, 4.3], "r²SCAN+rVV10": [-0.24, 1.16, 1.0, 3.0, 4.4], "optB88-vdW": [-0.15, 1.25, 0.0, 2.2, 3.7], "RPBE": [0.09, 1.49, -2.6, 0.1, 1.9], "bonds_at_the_saddle": "C–C 2.05 Å", "log10_prefactor": 13.2}]}, "the_precursor_alone": {"about": "One dose and purge of the precursor on the clean face at 400 °C, in rev-vdW-DF2's simulation.", "gases_given_off_less_taken_up_per_nm2": {"TiBr3(g)": 54, "TiBr4(g)": -46, "AlBr3(g)": 7.4, "AlBr(g)": 0.12}, "left_on_each_nm2": {"Br*": 1.5}, "one_of_its_routes": "1/6 TiAl(s) + TiBr4(g) → 1/6 AlBr3(g) + 7/6 TiBr3(g)", "steps": [{"step": "TiBr4(g) → TiBr4*", "values": "as above"}, {"step": "TiBr4* → TiBr3* + Br*", "values": "as above"}, {"step": "TiBr3* → TiBr3(g)", "times": "7/6", "rev-vdW-DF2": [2.85, 2.85, -11.7, -6.6, -3.1], "r²SCAN+rVV10": [2.78, 2.78, -11.1, -6.1, -2.6], "optB88-vdW": [2.82, 2.82, -11.5, -6.4, -2.9], "RPBE": [1.8, 1.8, -0.6, 2.5, 4.7], "log10_prefactor": 18.4}, {"step": "TiAl(s) → Ti(s) + Al*", "times": "1/6", "reaction_energy_eV": {"rev-vdW-DF2": 1.06, "r²SCAN+rVV10": 1.22, "optB88-vdW": 1.03, "RPBE": 1.1}}, {"step": "Ti(s) → Ti*", "times": "1/6", "reaction_energy_eV": {"rev-vdW-DF2": 0.58, "r²SCAN+rVV10": 0.61, "optB88-vdW": 0.57, "RPBE": 0.46}}, {"step": "Al* + Br* → AlBr*", "times": "1/6", "values": "as above"}, {"step": "AlBr* + Br* → AlBr2*", "times": "1/6", "values": "as above"}, {"step": "AlBr2* + Br* → AlBr3*", "times": "1/6", "values": "as above"}, {"step": "AlBr3* → AlBr3(g)", "times": "1/6", "values": "as above"}, {"step": "Ti* + Br* → TiBr*", "times": "1/6", "rev-vdW-DF2": [-0.86, 0.04, 11.9, 11.9, 12.0], "r²SCAN+rVV10": [-0.97, 0.04, 11.8, 11.9, 12.0], "optB88-vdW": [-0.87, 0.01, 12.1, 12.1, 12.2], "RPBE": [-0.9, 0.0, 12.6, 12.5, 12.5], "bonds_at_the_saddle": "Ti–Br 4.16 Å", "log10_prefactor": 12.3}, {"step": "TiBr* + Br* → TiBr2*", "times": "1/6", "rev-vdW-DF2": [-0.72, 0.1, 11.1, 11.3, 11.4], "r²SCAN+rVV10": [-0.85, 0.11, 11.0, 11.2, 11.3], "optB88-vdW": [-0.72, 0.08, 11.3, 11.4, 11.6], "RPBE": [-0.69, 0.08, 11.3, 11.4, 11.6], "bonds_at_the_saddle": "Ti–Br 4.21 Å", "log10_prefactor": 12.2}, {"step": "TiBr2* + Br* → TiBr3*", "times": "1/6", "rev-vdW-DF2": [-0.26, 0.09, 11.2, 11.3, 11.5], "r²SCAN+rVV10": [-0.3, 0.1, 11.1, 11.3, 11.4], "optB88-vdW": [-0.25, 0.06, 11.5, 11.6, 11.7], "RPBE": [-0.16, 0.06, 11.5, 11.6, 11.7], "bonds_at_the_saddle": "Ti–Br 4.32 Å", "log10_prefactor": 12.2}]}, "by_thermodynamics": {"about": "Each reactant's most favourable overall reaction by itself or with the film, whatever its rate, among the calculated solids and this network's gases, by rev-vdW-DF2's free energy at 300 °C.", "TiBr4": "none", "Al(C2H5)3": {"reaction": "28 TiAl(s) + Al(C2H5)3(g) → 29/2 TiAl2(s) + 15/2 TiH2(s) + 6 TiC(s)", "electronic energy, and free energy at 200, 300 and 400 °C with each gas at 1 bar, in eV": {"rev-vdW-DF2": [-17.39, -15.99, -15.47, -14.96], "r²SCAN+rVV10": [-18.5, -17.09, -16.57, -16.07], "optB88-vdW": [-17.31, -15.91, -15.38, -14.88], "RPBE": [-11.81, -10.41, -9.89, -9.38]}, "agreement": "The functionals agree on the sign at 300 °C, where they differ by up to 6.68 eV, or 47% of its mean size."}}, "decomposition_in_the_gas": {"method": "Single points in Gaussian bases in our DFT code, on PBE0-D3(BJ) structures, for the single steps that a search with the learned potential OrbMol-v2 found likeliest. Saddles have transition-state theory's rates, and bonds that break without one a ceiling, from rejoining at every collision. The rates are for 10 Pa of the vapour in 100 Pa of N2, and are forward ones alone, so less is lost where the products rejoin. Surfaces, chains and routes of several steps aren't counted, and can be far faster. Against 5 measured rates of silanes' and aluminium alkyls' eliminations at high pressure, the rates were off by a mean factor of 18.1 in ωB97M-V, 19.8 in PBE0-D3(BJ) and 86.0 in r²SCAN-D4. As free-energy barriers, in ωB97M-V, 8 differences between them of over 0.2 eV (0.68 on average) were 29% off, and 100% had the right sign. So ωB97M-V missed our pass mark (tenfold, with differences under 50% off and 85% right in sign). No transition metal's rate was checked, nor the slowing at low pressure. These rates aren't in the simulation.", "TiBr4": {"fastest_at_400_°C": "TiBr4 → TiBr3 + Br", "doubts": ["Some of these results are doubtful; see the notes after them."], "log10 of a ceiling on the calculated channels' forward rate per second at 200, 300 and 400 °C": {"ωB97M-V": [-13.8, -9.1, -5.9], "PBE0-D3(BJ)": [-16.9, -11.6, -7.9], "r²SCAN-D4": [-20.5, -14.4, -10.3], "ωB97M(2)": [-18.9, -13.2, -9.3], "CCSD(T)": [-18.2, -12.6, -8.8]}, "notes_on_the_results": {"doubts": ["ωB97M-V's energy of TiBr4 → TiBr3 + Br is 44 kJ/mol below CCSD(T)'s 334 (both electronic), so the main value is unsure."]}}, "Al(C2H5)3": {"fastest_at_400_°C": "Al(C2H5)3 → AlH(C2H5)2 + C2H4", "log10 of the calculated channels' forward rate per second at 200, 300 and 400 °C": {"ωB97M-V": [-1.5, 1.0, 2.8], "PBE0-D3(BJ)": [-0.8, 1.6, 3.3], "r²SCAN-D4": [0.5, 2.6, 4.2], "ωB97M(2)": [-2.0, 0.6, 2.4], "CCSD(T)": [-1.8, 0.8, 2.6]}}}}, "simulated_growth": {"about": "Simulated every 25 °C. Growth is the metal's atoms a nm² in the last cycle, and counts from 0.15. It's unlimited, as in chemical vapour deposition, if it's over 30 or if a dose of the precursor by itself still deposits over a quarter as much after 200 to 1,900 s of it, on the shared steps, which lack any traps or routes that this cycle's add. That deposit may then still be changing, by tenfold or more. What one reactant deposits otherwise is named at about that share, and etching is a net loss of the metal. Such rates assume an endless supply of gas. Self-limited growth needn't be saturated, since the cycle may clear the residues that stop a reactant by itself. A window is where growth is self-limited, the metal's share of the deposit is within 9 at.% of the film's, the precursor doesn't go on depositing with its residues, and no foreign solid is named. One is named only if it's favoured at the end of every dose (in unlimited growth, of the precursor's), among the elements and the incomplete set of compounds, nearly all binary, that were calculated. The face also has to hold over one atom a nm² of each of its foreign elements, even if only in whole ligands, so a solid may be favoured within a window too. Of several, the one that gains most for each of its atoms is named, though another may be more stable. All four functionals put every checked deposition from a halide, a carbonyl or RuO4 too far uphill, by about half of its enthalpy's mean size, so a lack of growth, or etching, may be false even where they agree.", "doubt": "TiBr3 leaves as fast as its vapour pressure in the model allows at 200 °C in r²SCAN+rVV10; 200 to 225 °C in optB88-vdW. That rate is an upper bound, and the pressure can be several powers of ten off, so any etching, onset or end of growth there is unsure. Up to 400 °C the film is etched as TiBr3 in only some functionals (175 to 400 °C in RPBE), so that may be their error. At 175 °C that gas's vapour pressure is about 1e-5 Pa in rev-vdW-DF2, 1e-6 Pa in r²SCAN+rVV10, 1e-6 Pa in optB88-vdW and 1e11 Pa in RPBE. Near or below the simulated amounts of C*, DFT's layers rebuild the face or react, so their saturation is unsure, and a real face may go on reacting.", "rev-vdW-DF2": {"outcomes": {"50 to 375 °C": "no growth of TiAl, with solid TiC favoured", "400 to 425 °C": "no growth of TiAl, with solid C favoured", "450 to 475 °C": "no growth of TiAl, with solid C favoured; the co-reactant by itself, from the clean face, goes on depositing its own metal", "500 to 650 °C": "the cycles deposit an excess of the co-reactant's metal, with solid C favoured; the co-reactant by itself, from the clean face, goes on depositing its own metal"}, "°C": [100, 150, 200, 250, 300, 350, 400], "Ti in a cycle": [0.007, 0, 0, 0, 0, 0, 0], "Al in a cycle": [-0.0071, 0, 0, 0, 0.016, 0.028, 0], "Ti from the precursor alone": [0, -0.1, -0.099, "etches all within reach", "etches all within reach", "etches all within reach", "etches all within reach"], "still_changing_in_the_last_cycle": "350 to 425 °C", "at_400_°C_where_the_cycles_give_no_growth": {"left_on_each_nm2": {"Al(C2H5)*": 4.6}, "most_limiting_step": "C2H2* → C2H2(g), in the dose and purge of Al(C2H5)3. Its barrier on the bare face is 2.66 eV. Made ten times faster both ways, it raises the growth a few cycles later from 6.6e-05 to 0.02, the most of 23 tried that pile up no residue. Over the last 20 of 200 more cycles the mean growth is 0.021 with that haste, and 9.6e-05 without."}}, "r²SCAN+rVV10": {"outcomes": {"50 to 450 °C": "no growth of TiAl, with solid TiC favoured", "475 to 500 °C": "no growth of TiAl, with solid C favoured", "525 to 550 °C": "no growth of TiAl, with solid C favoured; the co-reactant by itself, from the clean face, goes on depositing its own metal", "575 to 650 °C": "the cycles deposit an excess of the co-reactant's metal, with solid C favoured; the co-reactant by itself, from the clean face, goes on depositing its own metal"}, "°C": [100, 150, 200, 250, 300, 350, 400], "Ti in a cycle": [0, 0.0056, 0, 0, 0, 0, 0], "Al in a cycle": [0, 0, 0, 0, 0, 0.014, 0.015], "Ti from the precursor alone": [0, 0, -0.057, "etches all within reach", "etches all within reach", "etches all within reach", "etches all within reach"], "still_changing_in_the_last_cycle": "125 and 425 °C", "at_400_°C_where_the_cycles_give_no_growth": {"most_limiting_step": "C2H2* → C2H2(g), in the dose and purge of Al(C2H5)3. Its barrier on the bare face is 2.85 eV. Made ten times faster both ways, it raises the growth a few cycles later from 6.3e-07 to 4.3e-06, the most of 30 tried that pile up no residue. Over the last 20 of 200 more cycles the mean growth is 1.1e-05 with that haste, and 2.1e-08 without."}}, "optB88-vdW": {"outcomes": {"50 to 400 °C": "no growth of TiAl, with solid TiC favoured", "425 to 475 °C": "no growth of TiAl, with solid C favoured; the co-reactant by itself, from the clean face, goes on depositing its own metal", "500 to 650 °C": "the cycles deposit an excess of the co-reactant's metal, with solid C favoured; the co-reactant by itself, from the clean face, goes on depositing its own metal"}, "°C": [100, 150, 200, 250, 300, 350, 400], "Ti in a cycle": [0.03, 0, 0, 0, 0, 0, 0], "Al in a cycle": [0.01, 0, 0, 0.013, 0.048, 0.026, 0], "Ti from the precursor alone": [0, -0.1, -0.011, "etches all within reach", "etches all within reach", "etches all within reach", "etches all within reach"], "atoms from Al(C2H5)3 alone, in one dose after a long exposure of the clean face": [0, 0.011, 0, 0.0054, 0, 0, 0.062], "still_changing_in_the_last_cycle": "75, 150, 300 and 350 to 375 °C", "earlier_cycles_that_did_grow_where_the_last_doesn't,_if_ten_or_more": {"100 °C": 15}, "at_400_°C_where_the_cycles_give_no_growth": {"left_on_each_nm2": {"Al*": 11, "Al(C2H5)*": 4.7}, "most_limiting_step": "C2H5* → C2H4* + H*, in the dose and purge of Al(C2H5)3. Its barrier on the bare face is 1.00 eV. Made ten times faster both ways, it raises the growth a few cycles later from 0.001 to 0.24, the most of 22 tried that pile up no residue. Over the last 20 of 200 more cycles the mean growth is 0.24 with that haste, and 0.001 without."}}, "RPBE": {"outcomes": {"50 to 125 °C": "no growth of TiAl", "150 to 175 °C": "etching", "200 °C": "etching; a dose converts or removes nearly all of the main solid within reach, so the amounts may depend on that assumed depth", "225 °C": "etching, with solid TiC favoured; a dose converts or removes nearly all of the main solid within reach, so the amounts may depend on that assumed depth", "250 to 350 °C": "etching, with solid C favoured; a dose converts or removes nearly all of the main solid within reach, so the amounts may depend on that assumed depth", "375 to 650 °C": "etching, with solid C favoured; a dose converts or removes nearly all of the main solid within reach, so the amounts may depend on that assumed depth; the co-reactant by itself, from the clean face, goes on depositing its own metal"}, "°C": [100, 150, 200, 250, 300, 350, 400], "Ti in a cycle": [-0.021, -0.41, -4.3, -7.5, -7.5, -7.5, -7.5], "Al in a cycle": [-0.025, -0.41, -4.3, -7.5, -7.5, -7.5, -7.5], "Ti from the precursor alone": [-0.049, "etches all within reach", "etches all within reach", "etches all within reach", "etches all within reach", "etches all within reach", "etches all within reach"], "atoms from Al(C2H5)3 alone, in one dose after a long exposure of the clean face": [0, 0.0053, 0.0098, 0.02, 0.044, 0.14, 0.22], "still_changing_in_the_last_cycle": "75 °C", "at_125_°C_where_the_cycles_give_no_growth": {"left_on_each_nm2": {"TiBr2*": 2.4}}}, "rev-vdW-DF2, if every adsorbate crowds every other": {"50 to 75 °C": "no growth of TiAl, with solid TiH2 favoured", "100 to 275 °C": "no growth of TiAl, with solid TiC favoured", "300 to 350 °C": "etching, with solid TiC favoured", "375 °C": "etching, with solid TiC favoured; a dose converts or removes nearly all of the main solid within reach, so the amounts may depend on that assumed depth", "400 to 650 °C": "etching, with solid C favoured; a dose converts or removes nearly all of the main solid within reach, so the amounts may depend on that assumed depth; the co-reactant by itself, from the clean face, goes on depositing its own metal"}, "rev-vdW-DF2, if a metal atom can join or leave the film with one halogen, as at a kink": {"50 to 375 °C": "no growth of TiAl, with solid TiC favoured", "400 to 425 °C": "no growth of TiAl, with solid C favoured", "450 to 475 °C": "no growth of TiAl, with solid C favoured; the co-reactant by itself, from the clean face, goes on depositing its own metal", "500 to 650 °C": "the cycles deposit an excess of the co-reactant's metal, with solid C favoured; the co-reactant by itself, from the clean face, goes on depositing its own metal"}}, "one_simulated_cycle": {"about": "Cycle 100 of rev-vdW-DF2's simulation at 400 °C, on each nm². Only the largest amounts are given.", "doses": [{"dose": "TiBr4", "gases_given_off_less_taken_up": {"C2H4(g)": 0.09, "H2(g)": 0.05, "TiBr4(g)": -0.044, "TiBr3(g)": 0.044, "AlBr(g)": 0.037}, "left_after_its_purge": {"Al*": 12, "C*": 12, "Al(C2H5)*": 4.5}, "change_in_solids": {}}, {"dose": "Al(C2H5)3", "gases_given_off_less_taken_up": {"C2H4(g)": 0.2, "H2(g)": 0.11, "Al(C2H5)3(g)": -0.1, "C2H2(g)": 0.0061}, "left_after_its_purge": {"Al*": 12, "C*": 12, "Al(C2H5)*": 4.6}, "change_in_solids": {}}], "atoms_still_piling_up_in_each_cycle": {"Al": 0.06, "H": 0.022, "C": 0.009}}, "simulated_window_up_to_400_°C": {"rev-vdW-DF2": "none", "r²SCAN+rVV10": "none", "optB88-vdW": "none", "RPBE": "none", "agreement": "No functional has one.", "rev-vdW-DF2, if every adsorbate crowds every other": "none", "rev-vdW-DF2, if a metal atom can join or leave the film with one halogen, as at a kink": "none"}}